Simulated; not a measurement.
{"material": "amorphous Si₆₆Ba₂₀La₈Al₆ oxynitride with 17% N", "family": "silicate glasses and oxynitrides", "design": {"base": "Si", "second": "La", "second_percent": 8, "third": "Ba", "third_percent": 20, "fourth": "Al", "fourth_percent": 6, "nitrogen": 17}, "nominal_atomic_percent": {"Al": 2.31, "Ba": 7.71, "La": 3.08, "N": 10.45, "O": 51.01, "Si": 25.44}, "method": "One cell of this glass, which learned potentials quenched from the melt and DFT then relaxed. One cell's values scatter about the glass's. Springs kept the hot anions from pairing. So fast a quench leaves more disorder than a real glass has, and the composition may really crystallise or unmix. VASP then calculated the cells in r²SCAN+rVV10 at one k-point, without spin. A cell counts as relaxed if no force is over 0.15 eV/Å. A learned potential proposes how the ions follow a strain or a field, and directions in which it slides are pinned. That can leave one cell's modulus a fifth too high. The moduli are Voigt's averages, an upper bound. Neighbours are counted within 1.32 times the cation's usual distance to its three nearest anions, and their means are over the cations. The mean bond length averages each kind of bond's median. The formation energy is from the elements' crystals and molecules, whose runs had their own cutoff and k-meshes, with no correction. The electrons' responses are plain r²SCAN's. The spectrum is of independent electrons on a finer mesh, with the empty bands raised by HSE06's shift. Tauc's line is fitted where α is 30,000 to 200,000 per cm, and no gap is given where it ends well below the cells' lowest transitions. The index is at 633 nm, from ε∞ in a finite field, with that spectrum's dispersion.", "check_against_measurements": {"summary": "Against measurements on dense films and bulk glasses of oxides and oxynitrides, this method's mean error, and its root-mean-square error in a change, were: density 1% low and 5% (45 cases); Young's modulus 18% low and 21% (29 cases); index 1% high and 3% (34 cases); dielectric constant κ 3% low and 37% (76 cases); Tauc gap 13% low and 23% (31 cases, and 1 with no value). Over amorphous materials of all sorts, they were 1% high and 2% for 50 bond lengths, and 1% high and 13% for 53 coordination numbers. No formation energy or thermal conductivity was compared.", "properties": {"density": {"bar": "met", "least_change_taken_as_resolved": "12%"}, "Young's modulus": {"bar": "missed, with an error in a change of 21% (23% among films), against a bar of 11% and 64% for predicting no change", "least_change_taken_as_resolved": "26%"}, "refractive index": {"bar": "missed, with an error in a change of 4.1% among films, against a bar of 3.5% and 19% for predicting no change", "least_change_taken_as_resolved": "7%"}, "dielectric constant κ": {"bar": "missed, with an error in a change of 37% (45% among films), against a bar of 15% and 90% for predicting no change", "least_change_taken_as_resolved": "45%"}, "Tauc gap": {"bar": "missed, with an error in a change of 23%, against a bar of 9% and 39% for predicting no change", "least_change_taken_as_resolved": "26%"}, "mean bond length": {"bar": "missed, with an error in a change of 2.7% among films, against a bar of 2% and 22% for predicting no change", "least_change_taken_as_resolved": "4%"}, "mean coordination number": {"bar": "missed, with an error in a change of 13% (15% among films), against a bar of 10% and 69% for predicting no change", "least_change_taken_as_resolved": "17%"}}}, "atoms_in_the_cell": {"Al": 3, "Ba": 7, "La": 3, "N": 10, "O": 51, "Si": 25}, "density_g_per_cm3": 3.564, "youngs_modulus_gpa": 68.204, "mean_coordination": 4.921, "mean_bond_length_angstrom": 2.125, "formation_energy_ev_per_atom": -2.801, "bulk_modulus_gpa": 50.599, "shear_modulus_gpa": 26.739, "failures": [], "structure_from_the_learned_potential": {"cubic_cell_side_angstrom": 11.337, "positions_angstrom": {"Al": [[10.864, 4.113, 6.364], [10.553, 4.435, 9.485], [3.638, 9.666, 0.181]], "Ba": [[7.405, 9.189, 9.777], [0.607, 7.448, 7.598], [8.333, 6.536, 6.26], [2.778, 3.054, 10.513], [1.461, 1.143, 4.324], [4.532, 3.577, 2.841], [8.997, 3.615, 3.539]], "La": [[8.398, 1.165, 6.376], [1.525, 6.767, 0.517], [6.021, 7.807, 2.143]], "N": [[2.504, 7.522, 5.43], [5.84, 4.465, 7.659], [9.076, 4.911, 10.62], [1.331, 4.172, 5.812], [4.324, 9.363, 9.806], [4.119, 4.1, 5.413], [4.934, 6.361, 9.663], [9.154, 10.243, 3.86], [6.666, 5.788, 0.81], [6.261, 4.042, 10.407]], "O": [[2.007, 8.358, 2.826], [10.275, 11.181, 6.179], [10.564, 9.774, 0.283], [7.754, 3.136, 1.064], [2.171, 2.474, 1.875], [9.195, 7.487, 9.378], [10.065, 8.467, 5.945], [10.878, 2.694, 1.063], [8.563, 0.633, 1.664], [8.204, 8.762, 1.174], [9.851, 2.831, 5.935], [3.972, 4.924, 0.438], [0.514, 0.682, 11.067], [4.616, 6.912, 7.096], [4.132, 0.658, 3.543], [7.055, 8.272, 7.364], [9.43, 1.678, 10.392], [4.89, 2.301, 9.022], [5.035, 8.869, 5.584], [8.0, 1.341, 4.076], [11.309, 5.987, 9.995], [5.961, 1.325, 1.829], [4.158, 6.877, 3.176], [3.2, 9.131, 7.406], [0.179, 3.011, 9.852], [10.77, 8.461, 2.507], [1.699, 5.914, 3.47], [7.37, 8.09, 4.037], [1.915, 9.811, 11.293], [0.887, 10.652, 2.115], [7.064, 0.97, 10.852], [2.372, 7.293, 9.707], [0.359, 3.814, 3.26], [10.53, 1.257, 3.357], [5.609, 10.37, 7.664], [10.661, 5.401, 5.005], [5.424, 1.986, 6.571], [2.866, 2.473, 7.223], [6.393, 10.311, 3.102], [10.414, 4.874, 7.82], [3.152, 4.918, 7.91], [0.477, 9.864, 4.53], [7.196, 10.287, 5.605], [3.55, 0.295, 8.185], [3.916, 7.864, 0.396], [1.189, 4.637, 0.811], [4.61, 10.393, 1.374], [6.871, 3.872, 5.135], [10.212, 7.173, 0.548], [8.299, 11.333, 8.645], [7.557, 2.463, 8.66]], "Si": [[0.868, 3.388, 1.762], [8.1, 1.21, 9.613], [7.564, 9.69, 4.098], [5.354, 5.365, 11.07], [4.642, 5.662, 8.089], [9.135, 0.526, 3.239], [9.778, 6.494, 10.456], [5.194, 0.022, 2.576], [2.864, 3.999, 6.502], [7.367, 1.514, 1.035], [7.612, 4.515, 0.059], [3.89, 7.684, 10.053], [6.262, 9.36, 6.554], [9.776, 8.626, 1.201], [3.793, 8.062, 6.274], [0.776, 4.95, 4.384], [0.622, 10.591, 0.496], [10.263, 9.888, 5.242], [4.132, 10.115, 8.314], [5.6, 3.664, 6.064], [2.727, 7.183, 3.832], [10.884, 1.988, 10.95], [0.701, 9.31, 3.043], [4.222, 1.68, 7.649], [6.194, 3.344, 8.912]]}}, "structure_relaxed_by_dft": {"cubic_cell_side_angstrom": 11.324, "positions_angstrom": {"Al": [[10.845, 4.125, 6.354], [10.549, 4.432, 9.476], [3.647, 9.65, 0.195]], "Ba": [[7.407, 9.16, 9.738], [0.586, 7.438, 7.609], [8.326, 6.506, 6.254], [2.766, 3.029, 10.498], [1.495, 1.13, 4.346], [4.513, 3.602, 2.819], [8.978, 3.644, 3.527]], "La": [[8.382, 1.174, 6.362], [1.552, 6.73, 0.533], [6.017, 7.787, 2.154]], "N": [[2.486, 7.506, 5.416], [5.837, 4.468, 7.638], [9.075, 4.902, 10.608], [1.324, 4.185, 5.806], [4.329, 9.353, 9.8], [4.106, 4.106, 5.399], [4.949, 6.359, 9.645], [9.155, 10.239, 3.855], [6.651, 5.771, 0.823], [6.265, 4.05, 10.389]], "O": [[2.015, 8.346, 2.819], [10.263, 11.183, 6.176], [10.557, 9.745, 0.279], [7.751, 3.126, 1.059], [2.169, 2.437, 1.88], [9.212, 7.489, 9.38], [10.025, 8.467, 5.953], [10.853, 2.681, 1.058], [8.564, 0.622, 1.656], [8.191, 8.741, 1.177], [9.802, 2.866, 5.925], [3.949, 4.924, 0.417], [0.515, 0.676, 11.051], [4.592, 6.92, 7.091], [4.135, 0.666, 3.577], [7.038, 8.253, 7.34], [9.412, 1.661, 10.372], [4.881, 2.316, 9.003], [5.01, 8.868, 5.559], [8.006, 1.355, 4.058], [11.31, 5.976, 9.999], [5.959, 1.328, 1.845], [4.158, 6.841, 3.176], [3.182, 9.135, 7.393], [0.179, 2.999, 9.83], [10.757, 8.444, 2.516], [1.696, 5.899, 3.441], [7.367, 8.08, 4.043], [1.926, 9.801, 11.286], [0.881, 10.637, 2.119], [7.039, 0.978, 10.84], [2.378, 7.279, 9.708], [0.36, 3.793, 3.263], [10.544, 1.262, 3.347], [5.592, 10.359, 7.64], [10.644, 5.404, 4.981], [5.423, 1.989, 6.555], [2.855, 2.469, 7.202], [6.39, 10.304, 3.103], [10.407, 4.891, 7.812], [3.151, 4.91, 7.905], [0.479, 9.843, 4.539], [7.192, 10.278, 5.596], [3.549, 0.303, 8.199], [3.937, 7.855, 0.401], [1.189, 4.606, 0.82], [4.591, 10.407, 1.389], [6.86, 3.884, 5.11], [10.198, 7.142, 0.575], [8.261, 11.311, 8.623], [7.553, 2.468, 8.645]], "Si": [[0.861, 3.352, 1.768], [8.077, 1.202, 9.598], [7.568, 9.684, 4.09], [5.346, 5.363, 11.057], [4.642, 5.664, 8.075], [9.148, 0.534, 3.23], [9.778, 6.481, 10.46], [5.191, 0.031, 2.594], [2.856, 4.003, 6.491], [7.363, 1.509, 1.04], [7.608, 4.511, 0.062], [3.9, 7.674, 10.04], [6.244, 9.347, 6.529], [9.769, 8.605, 1.206], [3.767, 8.06, 6.259], [0.775, 4.944, 4.371], [0.625, 10.574, 0.498], [10.249, 9.884, 5.242], [4.122, 10.105, 8.309], [5.588, 3.669, 6.041], [2.723, 7.165, 3.824], [10.864, 1.977, 10.931], [0.704, 9.294, 3.048], [4.214, 1.682, 7.634], [6.19, 3.354, 8.894]]}}, "run_times": ["melt and quench on the learned potential PET-MAD-S 1.6 (with VASP's single points, to correct its pressure), 6 runs (99 to 101 atoms): 7,396 to 8,156 s each on 4 vCPUs (AMD EPYC).", "r²SCAN+rVV10 relaxation in VASP, 6 runs (99 to 101 atoms): 236 to 868 s each on 16 vCPUs (AMD EPYC, Intel Xeon).", "r²SCAN response to a field in VASP, 4 runs (99 to 101 atoms): 1,182 to 3,063 s each on 16 vCPUs (AMD EPYC, Intel Xeon).", "r²SCAN+rVV10 force constants in VASP, 4 runs (99 to 101 atoms): 620 to 757 s each on 16 vCPUs (AMD EPYC, Intel Xeon).", "r²SCAN+rVV10 elastic constants in VASP, 6 runs (99 to 101 atoms): 890 to 1,211 s each on 16 vCPUs (AMD EPYC, Intel Xeon).", "HSE06 levels in VASP, 4 runs (99 to 101 atoms): 187 to 277 s each on 16 vCPUs (AMD EPYC).", "r²SCAN optical spectrum in VASP, 4 runs (99 to 101 atoms): 623 to 961 s each on 16 vCPUs (AMD EPYC, Intel Xeon)."]}